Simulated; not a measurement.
{"formula": "SrAuScTe3", "space_group": "Pnma", "property": "spin–orbit splittings at the band edges", "method": {"name": "r²SCAN with spin–orbit coupling", "program": "dft", "known_error": "In our tests on 11 semiconductors with no atom heavier than tellurium, r²SCAN's split-off energies were typically 5% under the measured ones (in Carrier and Wei, arXiv:cond-mat/0403409), while its gaps are usually too narrow, and its spin splittings have had only one test against measurement (Sakano et al., arXiv:1205.3005)."}, "notes": ["The bands, and so the gap, were made self-consistent with spin–orbit coupling, with no atom moved.", "The crystal has an inversion, which with time reversal keeps every level twofold, so no band's spins are split.", "The remaining notes are on the crystal's structure and ground state.", "Without spin–orbit coupling, a narrow gap in r²SCAN+rVV10 of a compound of Sb, Te, Hg or Tl can be too wide as well as too narrow.", "With spin–orbit coupling a gap in r²SCAN+rVV10 is usually too narrow, so it needn't be nearer the real one than the gap without."], "caution": "The crystal's structure or ground state is in some doubt; see the notes after the results.", "structure": {"cell": {"a": 14.193, "b": 4.269, "c": 11.351}, "sites": [["Sr", "4c", 0.2176, 0.25, 0.0547], ["Au", "4c", 0.4925, 0.25, 0.5879], ["Sc", "4c", 0.0105, 0.25, 0.3293], ["Te", "4c", 0.1039, 0.25, 0.5621], ["Te", "4c", 0.3556, 0.25, 0.762], ["Te", "4c", 0.3805, 0.25, 0.3663]], "relaxed_in": "r²SCAN+rVV10", "starting_structure": "a calculated one from the Open Quantum Materials Database"}, "values": {"r²SCAN_gap_without_the_coupling_eV": 0.61, "r²SCAN_gap_with_the_coupling_eV": 0.49, "valence_top_at": "Γ", "conduction_bottom_at": "Γ", "valence_spin_splitting_meV": 0, "valence_spin_splitting_coefficient_α_eV_Å": 0, "conduction_spin_splitting_meV": 0, "conduction_spin_splitting_coefficient_α_eV_Å": 0}, "ground_state": {"method": "r²SCAN+rVV10", "program": "dft", "energy_above_hull_meV_per_atom": 21, "magnetic_order": "none"}, "notes_on_the_results": {"notes": ["Without the coupling, neither edge is a threefold level that lies clear of the other bands, so no split-off energy is given.", "The remaining notes are on the crystal's structure and ground state.", "The ground state's band edges weren't searched for again with spin–orbit coupling, so its gap with that may be too wide."]}, "run_times": {"this_property": ["r²SCAN single point (24 atoms, 12 k-points): 24 s on 4 vCPUs (Intel Xeon).", "r²SCAN single point (24 atoms, 56 k-points): 20 s on 16 vCPUs (Intel Xeon).", "r²SCAN single point with band energies, 2 runs (24 atoms, 40 k-points): 11 s (bands at 8 k-points) and 22 s (bands at 64 k-points) on 16 vCPUs (AMD EPYC).", "r²SCAN+SOC single point with band energies (24 atoms, 24 k-points, with a search for the band edges over many further k-points): 29 s on 16 vCPUs (AMD EPYC).", "Together these used 23 vCPU-minutes."]}}